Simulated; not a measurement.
{"series": "A molecule breaks one of a surface atom's bonds (the etchant: HF; the surface: Si(100)-(2×1), with one H on each dimer atom; the site: 1; the bond: to *SiH (a dimer bond); the atom's end groups: F; the atom's bonds to the solid: 3; the O atoms in its back bonds: 1)", "what_changes": "the proton's relay", "about": "These values are gathered from the members' own records, and the series may have further members that aren't given here. A pair of members is compared in the methods that have both. The methods disagree on it if two put it in opposite orders, each by more than any stated margin, and it's otherwise too close to tell if one is within that margin. Signs are counted likewise. A percentage is null where the mean size is within the margin. Agreement between methods doesn't show that they're right.", "quantities": [{"quantity": "the barrier from the lowest earlier minimum on the surface to the saddle, in eV", "methods_and_checks": ["Plane-wave PAW DFT on slabs in the DFT code, with no zero-point terms. A learned potential proposed the structures, r²SCAN+rVV10 converged them, and any other method is a single point on those. Where 17 saddles from the same search were set against experiments, mostly for small molecules on silicon and metals, r²SCAN+rVV10's energy from the gas was off by 0.38 eV on average (70% of their mean size), and too low in 16. Against seven measured activation energies of eliminations from silanes, halodisilanes and germanes in the gas, r²SCAN+rVV10 with zero-point terms was off by 0.18 eV on average (8%), and missed our mark on the changes between like reactions (0.28 eV off, or about 100% of their mean size). On those molecules ωB97M-V (7%) and CCSD(T) (5%) met our marks. The highest step of one atom's removal didn't predict the measured activation energies of eight whole etches of Si and SiO₂, and missed our mark. Three of those, all by halogens or their atoms, had a stage for which no path to a stable product was found, and the other five were off by 0.8 eV on average (about 80%). RPBE has no dispersion term, so can put a state that dispersion binds, as it does a large adsorbed molecule, far too high. The methods' agreement is therefore also counted without it. A value “on a cluster” is a hybrid's on the slab, corrected to the named method on a cluster that is cut from it, and so isn't independent of that hybrid's."], "members": [{"member": "H₂O", "note": "Its own record lists a doubt.", "r²SCAN+rVV10": 1.05, "CCSD(T) on a cluster": 1.33, "HSE06-D3(BJ)": 1.09, "rev-vdW-DF2": 1.05, "RPBE": 1.24, "ωB97M-V": 1.22}, {"member": "none", "note": "Its own record lists a doubt.", "r²SCAN+rVV10": 1.48, "CCSD(T) on a cluster": 1.81, "HSE06-D3(BJ)": 1.59, "rev-vdW-DF2": 1.42, "RPBE": 1.46, "ωB97M-V": 1.67}], "agreement": {"margin": 0.03, "all methods but CCSD(T) on a cluster and RPBE": {"on_each_member's_sign": {"agree": 2, "disagree": 0}, "on_each_pair's_order": {"agree": 1, "disagree": 0}}, "all methods": {"on_each_member's_sign": {"agree": 2, "disagree": 0}, "on_each_pair's_order": {"agree": 1, "disagree": 0}}, "HSE06-D3(BJ) against r²SCAN+rVV10": {"on_each_member's_sign": {"agree": 2, "disagree": 0}, "on_each_pair's_order": {"agree": 1, "disagree": 0}, "mean_difference": 0.075, "mean_absolute_difference_as_percent_of_the_mean_size": 5.9, "mean_absolute_difference_in_changes_between_members_as_percent_of_their_mean_size": 16.3}, "rev-vdW-DF2 against r²SCAN+rVV10": {"on_each_member's_sign": {"agree": 2, "disagree": 0}, "on_each_pair's_order": {"agree": 1, "disagree": 0}, "mean_difference": -0.03, "mean_absolute_difference_as_percent_of_the_mean_size": 2.4, "mean_absolute_difference_in_changes_between_members_as_percent_of_their_mean_size": 14.0}, "ωB97M-V against r²SCAN+rVV10": {"on_each_member's_sign": {"agree": 2, "disagree": 0}, "on_each_pair's_order": {"agree": 1, "disagree": 0}, "mean_difference": 0.18, "mean_absolute_difference_as_percent_of_the_mean_size": 14.2, "mean_absolute_difference_in_changes_between_members_as_percent_of_their_mean_size": 4.7}, "CCSD(T) on a cluster against r²SCAN+rVV10": {"on_each_member's_sign": {"agree": 2, "disagree": 0}, "on_each_pair's_order": {"agree": 1, "disagree": 0}, "mean_difference": 0.305, "mean_absolute_difference_as_percent_of_the_mean_size": 24.1, "mean_absolute_difference_in_changes_between_members_as_percent_of_their_mean_size": 11.6}, "RPBE against r²SCAN+rVV10": {"on_each_member's_sign": {"agree": 2, "disagree": 0}, "on_each_pair's_order": {"agree": 1, "disagree": 0}, "mean_difference": 0.085, "mean_absolute_difference_as_percent_of_the_mean_size": 8.3, "mean_absolute_difference_in_changes_between_members_as_percent_of_their_mean_size": 48.8}}}, {"quantity": "the largest rise on the whole way from the reactants to the products, any desorption included, in eV", "methods_and_checks": ["Plane-wave PAW DFT on slabs in the DFT code, with no zero-point terms. A learned potential proposed the structures, r²SCAN+rVV10 converged them, and any other method is a single point on those. Where 17 saddles from the same search were set against experiments, mostly for small molecules on silicon and metals, r²SCAN+rVV10's energy from the gas was off by 0.38 eV on average (70% of their mean size), and too low in 16. Against seven measured activation energies of eliminations from silanes, halodisilanes and germanes in the gas, r²SCAN+rVV10 with zero-point terms was off by 0.18 eV on average (8%), and missed our mark on the changes between like reactions (0.28 eV off, or about 100% of their mean size). On those molecules ωB97M-V (7%) and CCSD(T) (5%) met our marks. The highest step of one atom's removal didn't predict the measured activation energies of eight whole etches of Si and SiO₂, and missed our mark. Three of those, all by halogens or their atoms, had a stage for which no path to a stable product was found, and the other five were off by 0.8 eV on average (about 80%). RPBE has no dispersion term, so can put a state that dispersion binds, as it does a large adsorbed molecule, far too high. The methods' agreement is therefore also counted without it. A value “on a cluster” is a hybrid's on the slab, corrected to the named method on a cluster that is cut from it, and so isn't independent of that hybrid's."], "members": [{"member": "H₂O", "note": "Its own record lists a doubt.", "r²SCAN+rVV10": 1.05, "CCSD(T) on a cluster": 1.33, "HSE06-D3(BJ)": 1.09, "rev-vdW-DF2": 1.05, "RPBE": 1.24, "ωB97M-V": 1.22}, {"member": "none", "note": "Its own record lists a doubt.", "r²SCAN+rVV10": 1.48, "CCSD(T) on a cluster": 1.81, "HSE06-D3(BJ)": 1.59, "rev-vdW-DF2": 1.42, "RPBE": 1.46, "ωB97M-V": 1.67}], "agreement": {"margin": 0.03, "all methods but CCSD(T) on a cluster and RPBE": {"on_each_member's_sign": {"agree": 2, "disagree": 0}, "on_each_pair's_order": {"agree": 1, "disagree": 0}}, "all methods": {"on_each_member's_sign": {"agree": 2, "disagree": 0}, "on_each_pair's_order": {"agree": 1, "disagree": 0}}, "HSE06-D3(BJ) against r²SCAN+rVV10": {"on_each_member's_sign": {"agree": 2, "disagree": 0}, "on_each_pair's_order": {"agree": 1, "disagree": 0}, "mean_difference": 0.075, "mean_absolute_difference_as_percent_of_the_mean_size": 5.9, "mean_absolute_difference_in_changes_between_members_as_percent_of_their_mean_size": 16.3}, "rev-vdW-DF2 against r²SCAN+rVV10": {"on_each_member's_sign": {"agree": 2, "disagree": 0}, "on_each_pair's_order": {"agree": 1, "disagree": 0}, "mean_difference": -0.03, "mean_absolute_difference_as_percent_of_the_mean_size": 2.4, "mean_absolute_difference_in_changes_between_members_as_percent_of_their_mean_size": 14.0}, "ωB97M-V against r²SCAN+rVV10": {"on_each_member's_sign": {"agree": 2, "disagree": 0}, "on_each_pair's_order": {"agree": 1, "disagree": 0}, "mean_difference": 0.18, "mean_absolute_difference_as_percent_of_the_mean_size": 14.2, "mean_absolute_difference_in_changes_between_members_as_percent_of_their_mean_size": 4.7}, "CCSD(T) on a cluster against r²SCAN+rVV10": {"on_each_member's_sign": {"agree": 2, "disagree": 0}, "on_each_pair's_order": {"agree": 1, "disagree": 0}, "mean_difference": 0.305, "mean_absolute_difference_as_percent_of_the_mean_size": 24.1, "mean_absolute_difference_in_changes_between_members_as_percent_of_their_mean_size": 11.6}, "RPBE against r²SCAN+rVV10": {"on_each_member's_sign": {"agree": 2, "disagree": 0}, "on_each_pair's_order": {"agree": 1, "disagree": 0}, "mean_difference": 0.085, "mean_absolute_difference_as_percent_of_the_mean_size": 8.3, "mean_absolute_difference_in_changes_between_members_as_percent_of_their_mean_size": 48.8}}}, {"quantity": "the saddle's energy from the gas, in eV", "methods_and_checks": ["Plane-wave PAW DFT on slabs in the DFT code, with no zero-point terms. A learned potential proposed the structures, r²SCAN+rVV10 converged them, and any other method is a single point on those. Where 17 saddles from the same search were set against experiments, mostly for small molecules on silicon and metals, r²SCAN+rVV10's energy from the gas was off by 0.38 eV on average (70% of their mean size), and too low in 16. Against seven measured activation energies of eliminations from silanes, halodisilanes and germanes in the gas, r²SCAN+rVV10 with zero-point terms was off by 0.18 eV on average (8%), and missed our mark on the changes between like reactions (0.28 eV off, or about 100% of their mean size). On those molecules ωB97M-V (7%) and CCSD(T) (5%) met our marks. The highest step of one atom's removal didn't predict the measured activation energies of eight whole etches of Si and SiO₂, and missed our mark. Three of those, all by halogens or their atoms, had a stage for which no path to a stable product was found, and the other five were off by 0.8 eV on average (about 80%). RPBE has no dispersion term, so can put a state that dispersion binds, as it does a large adsorbed molecule, far too high. The methods' agreement is therefore also counted without it. A value “on a cluster” is a hybrid's on the slab, corrected to the named method on a cluster that is cut from it, and so isn't independent of that hybrid's."], "members": [{"member": "H₂O", "note": "Its own record lists a doubt.", "r²SCAN+rVV10": 0.1, "CCSD(T) on a cluster": 0.52, "HSE06-D3(BJ)": 0.28, "rev-vdW-DF2": 0.21, "RPBE": 0.96, "ωB97M-V": 0.34}, {"member": "none", "note": "Its own record lists a doubt.", "r²SCAN+rVV10": 1.1, "CCSD(T) on a cluster": 1.47, "HSE06-D3(BJ)": 1.27, "rev-vdW-DF2": 1.1, "RPBE": 1.4, "ωB97M-V": 1.31}], "agreement": {"margin": 0.03, "all methods but CCSD(T) on a cluster and RPBE": {"on_each_member's_sign": {"agree": 2, "disagree": 0}, "on_each_pair's_order": {"agree": 1, "disagree": 0}}, "all methods": {"on_each_member's_sign": {"agree": 2, "disagree": 0}, "on_each_pair's_order": {"agree": 1, "disagree": 0}}, "HSE06-D3(BJ) against r²SCAN+rVV10": {"on_each_member's_sign": {"agree": 2, "disagree": 0}, "on_each_pair's_order": {"agree": 1, "disagree": 0}, "mean_difference": 0.175, "mean_absolute_difference_as_percent_of_the_mean_size": 29.2, "mean_absolute_difference_in_changes_between_members_as_percent_of_their_mean_size": 1.0}, "rev-vdW-DF2 against r²SCAN+rVV10": {"on_each_member's_sign": {"agree": 2, "disagree": 0}, "on_each_pair's_order": {"agree": 1, "disagree": 0}, "mean_difference": 0.055, "mean_absolute_difference_as_percent_of_the_mean_size": 9.2, "mean_absolute_difference_in_changes_between_members_as_percent_of_their_mean_size": 11.0}, "ωB97M-V against r²SCAN+rVV10": {"on_each_member's_sign": {"agree": 2, "disagree": 0}, "on_each_pair's_order": {"agree": 1, "disagree": 0}, "mean_difference": 0.225, "mean_absolute_difference_as_percent_of_the_mean_size": 37.5, "mean_absolute_difference_in_changes_between_members_as_percent_of_their_mean_size": 3.0}, "CCSD(T) on a cluster against r²SCAN+rVV10": {"on_each_member's_sign": {"agree": 2, "disagree": 0}, "on_each_pair's_order": {"agree": 1, "disagree": 0}, "mean_difference": 0.395, "mean_absolute_difference_as_percent_of_the_mean_size": 65.8, "mean_absolute_difference_in_changes_between_members_as_percent_of_their_mean_size": 5.0}, "RPBE against r²SCAN+rVV10": {"on_each_member's_sign": {"agree": 2, "disagree": 0}, "on_each_pair's_order": {"agree": 1, "disagree": 0}, "mean_difference": 0.58, "mean_absolute_difference_as_percent_of_the_mean_size": 96.7, "mean_absolute_difference_in_changes_between_members_as_percent_of_their_mean_size": 56.0}}}, {"quantity": "the adsorption energy, in eV", "methods_and_checks": ["Plane-wave PAW DFT on slabs in the DFT code, with no zero-point terms. A learned potential proposed the structures, r²SCAN+rVV10 converged them, and any other method is a single point on those. Where 17 saddles from the same search were set against experiments, mostly for small molecules on silicon and metals, r²SCAN+rVV10's energy from the gas was off by 0.38 eV on average (70% of their mean size), and too low in 16. Against seven measured activation energies of eliminations from silanes, halodisilanes and germanes in the gas, r²SCAN+rVV10 with zero-point terms was off by 0.18 eV on average (8%), and missed our mark on the changes between like reactions (0.28 eV off, or about 100% of their mean size). On those molecules ωB97M-V (7%) and CCSD(T) (5%) met our marks. The highest step of one atom's removal didn't predict the measured activation energies of eight whole etches of Si and SiO₂, and missed our mark. Three of those, all by halogens or their atoms, had a stage for which no path to a stable product was found, and the other five were off by 0.8 eV on average (about 80%). RPBE has no dispersion term, so can put a state that dispersion binds, as it does a large adsorbed molecule, far too high. The methods' agreement is therefore also counted without it. A value “on a cluster” is a hybrid's on the slab, corrected to the named method on a cluster that is cut from it, and so isn't independent of that hybrid's."], "members": [{"member": "H₂O", "note": "Its own record lists a doubt.", "r²SCAN+rVV10": -0.95, "CCSD(T) on a cluster": -0.81, "HSE06-D3(BJ)": -0.81, "rev-vdW-DF2": -0.83, "RPBE": -0.28, "ωB97M-V": -0.87}, {"member": "none", "note": "Its own record lists a doubt.", "r²SCAN+rVV10": -0.37, "CCSD(T) on a cluster": -0.34, "HSE06-D3(BJ)": -0.31, "RPBE": -0.06, "ωB97M-V": -0.36}]}, {"quantity": "the reaction energy, in eV", "methods_and_checks": ["Plane-wave PAW DFT on slabs in the DFT code, with no zero-point terms. A learned potential proposed the structures, r²SCAN+rVV10 converged them, and any other method is a single point on those. Where 17 saddles from the same search were set against experiments, mostly for small molecules on silicon and metals, r²SCAN+rVV10's energy from the gas was off by 0.38 eV on average (70% of their mean size), and too low in 16. Against seven measured activation energies of eliminations from silanes, halodisilanes and germanes in the gas, r²SCAN+rVV10 with zero-point terms was off by 0.18 eV on average (8%), and missed our mark on the changes between like reactions (0.28 eV off, or about 100% of their mean size). On those molecules ωB97M-V (7%) and CCSD(T) (5%) met our marks. The highest step of one atom's removal didn't predict the measured activation energies of eight whole etches of Si and SiO₂, and missed our mark. Three of those, all by halogens or their atoms, had a stage for which no path to a stable product was found, and the other five were off by 0.8 eV on average (about 80%). RPBE has no dispersion term, so can put a state that dispersion binds, as it does a large adsorbed molecule, far too high. The methods' agreement is therefore also counted without it. A value “on a cluster” is a hybrid's on the slab, corrected to the named method on a cluster that is cut from it, and so isn't independent of that hybrid's. A relay comes back unchanged, so it can't change this energy. Any differences here only show which forms of the surface and the product each case's search found."], "members": [{"member": "H₂O", "note": "Its own record lists a doubt.", "r²SCAN+rVV10": -1.94, "CCSD(T) on a cluster": -1.95, "HSE06-D3(BJ)": -1.73, "rev-vdW-DF2": -1.74, "RPBE": -1.31, "ωB97M-V": -1.99}, {"member": "none", "note": "Its own record lists a doubt.", "r²SCAN+rVV10": -1.93, "CCSD(T) on a cluster": -1.95, "HSE06-D3(BJ)": -1.73, "rev-vdW-DF2": -1.74, "RPBE": -1.31, "ωB97M-V": -1.99}], "agreement": {"margin": 0.03, "all methods but CCSD(T) on a cluster and RPBE": {"on_each_member's_sign": {"agree": 2, "disagree": 0}, "on_each_pair's_order": {"agree": 0, "disagree": 0, "too_close_to_tell": 1}}, "all methods": {"on_each_member's_sign": {"agree": 2, "disagree": 0}, "on_each_pair's_order": {"agree": 0, "disagree": 0, "too_close_to_tell": 1}}, "HSE06-D3(BJ) against r²SCAN+rVV10": {"on_each_member's_sign": {"agree": 2, "disagree": 0}, "on_each_pair's_order": {"agree": 0, "disagree": 0, "too_close_to_tell": 1}, "mean_difference": 0.205, "mean_absolute_difference_as_percent_of_the_mean_size": 10.6, "mean_absolute_difference_in_changes_between_members_as_percent_of_their_mean_size": null}, "rev-vdW-DF2 against r²SCAN+rVV10": {"on_each_member's_sign": {"agree": 2, "disagree": 0}, "on_each_pair's_order": {"agree": 0, "disagree": 0, "too_close_to_tell": 1}, "mean_difference": 0.195, "mean_absolute_difference_as_percent_of_the_mean_size": 10.1, "mean_absolute_difference_in_changes_between_members_as_percent_of_their_mean_size": null}, "ωB97M-V against r²SCAN+rVV10": {"on_each_member's_sign": {"agree": 2, "disagree": 0}, "on_each_pair's_order": {"agree": 0, "disagree": 0, "too_close_to_tell": 1}, "mean_difference": -0.055, "mean_absolute_difference_as_percent_of_the_mean_size": 2.8, "mean_absolute_difference_in_changes_between_members_as_percent_of_their_mean_size": null}, "CCSD(T) on a cluster against r²SCAN+rVV10": {"on_each_member's_sign": {"agree": 2, "disagree": 0}, "on_each_pair's_order": {"agree": 0, "disagree": 0, "too_close_to_tell": 1}, "mean_difference": -0.015, "mean_absolute_difference_as_percent_of_the_mean_size": 0.8, "mean_absolute_difference_in_changes_between_members_as_percent_of_their_mean_size": null}, "RPBE against r²SCAN+rVV10": {"on_each_member's_sign": {"agree": 2, "disagree": 0}, "on_each_pair's_order": {"agree": 0, "disagree": 0, "too_close_to_tell": 1}, "mean_difference": 0.625, "mean_absolute_difference_as_percent_of_the_mean_size": 32.3, "mean_absolute_difference_in_changes_between_members_as_percent_of_their_mean_size": null}}}]}